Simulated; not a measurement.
{"formula": "Hg2GeO4", "space_group": "Fddd", "property": "orbital make-up of the electronic states", "method": {"name": "r²SCAN, with Löwdin's projections of the states", "program": "our DFT code", "known_error": "In our tests on 61 crystals, our DFT code and VASP agreed within 0.05 eV on a centre and 1 point on a share nine times in ten, but another choice of orbitals often changes a share by 10 to 60% of itself, and typically moves a centre by 0.1 eV, or by 0.3 for an early metal's d and 0.7 for a metal's p."}, "notes": ["Our DFT code projects the states on free atoms' orbitals, made orthogonal by Löwdin's method, and our own script averages over energy, so counts and shares are approximate.", "A shell's centre is the mean energy of the middle 80% of its filled states, over all its element's atoms, and its marks are the means around their 10% and 90% points. Its count includes its share of the bonds, so a formally empty shell has one too.", "What a shell has below the lowest energy that is counted, as in the 2s bands of N, O and F, is left out, so its count can be short.", "Energies are from the valence-band top, and states are counted down to −12 eV, or −17 for Hg 5d and Ge 4s. A shell may have gaps between its marks, so its centre is a mean and needn't be a level. Weight in a distant band can pull a mark far out, and the centre too.", "The shares of the highest filled and the lowest empty state are means over any states that are degenerate with them. Those within 0.3 eV can differ, since a flatter band nearby can outweigh that state.", "These states are calculated without spin–orbit coupling, which would split Hg 5d.", "The remaining notes are on the crystal's structure and ground state.", "The gap in r²SCAN is typically 20 to 30% too narrow, by our tests."], "caution": "Some of these results are doubtful; see the notes after them.", "structure": {"origin_choice": 2, "cell": {"a": 6.686, "b": 10.81, "c": 11.49}, "sites": [["Hg", "16f", 0.125, 0.4481, 0.125], ["Ge", "8a", 0.125, 0.125, 0.125], ["O", "32h", 0.0191, 0.272, 0.4589]], "relaxed_in": "r²SCAN", "starting_structure": "a measured one from the Crystallography Open Database"}, "values": {"filled_shells": {"Hg 5d": {"electrons_per_atom": 9.8, "centre_eV": -4.91, "lower_mark_eV": -6.1, "upper_mark_eV": -2.6}, "Ge 4s": {"electrons_per_atom": 0.5, "centre_eV": -7.04, "lower_mark_eV": -8.0, "upper_mark_eV": -3.8}, "Ge 4p": {"electrons_per_atom": 1.0, "centre_eV": -3.92, "lower_mark_eV": -6.4, "upper_mark_eV": -1.9}, "O 2p": {"electrons_per_atom": 5.1, "centre_eV": -2.49, "lower_mark_eV": -6.3, "upper_mark_eV": -0.4}}, "shares_within_0.3_eV_of_the_valence_band_top_percent": {"O 2p": 77, "Hg 5d": 16, "the rest": 7}, "shares_within_0.3_eV_of_the_conduction_band_bottom_percent": {"O 2p": 29, "Hg 5d": 15, "Ge 4s": 8, "the rest": 48}, "shares_of_the_highest_filled_state_percent": {"O 2p": 83, "Hg 5d": 13, "the rest": 4}, "shares_of_the_lowest_empty_state_percent": {"O 2p": 30, "Hg 5d": 18, "Ge 4s": 7, "the rest": 45}}, "ground_state": {"method": "r²SCAN", "program": "our DFT code", "energy_above_hull_meV_per_atom": 2, "magnetic_order": "none"}, "notes_on_the_results": {"notes": ["The rest of the states lies in shells that aren't named, such as most elements' outer s, or in no orbital, as between the atoms. At the conduction-band bottom it is so large that the named shells are a poor description. Most metals' empty p shells aren't projected on, so their neighbours' counts and shares take in part of that weight."]}, "run_times": {"this_property": ["Our DFT code, r²SCAN single point with density of states (14 atoms, 5×5×5 k-mesh, 11×11×11 k-mesh for the density of states): 21 s on 16 vCPUs (AMD EPYC)."]}}